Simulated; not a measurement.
{"formula": "Sm7VO4Se8", "space_group": "Pbam", "property": "magnetic ground state among collinear orders", "method": {"name": "r²SCAN", "program": "our DFT code", "known_error": "On insulators without a U in our tests, it told rightly whether a magnet has a net moment or is an antiferromagnet in 124 of 135, missed measured ordered moments by 0.4 μB on average, and gave an order to 9 of 22 that really have none. Its competing phases and elements may have used any of our builds. Put on one zero, their energies agreed within 0.13 meV per atom in nine of ten, but about one magnetic run in fifty ended in another state."}, "notes": ["The moments are spins alone, and a site's is that within a sphere whose radius is about 0.4 of its atom's shortest bond.", "Sm is calculated as trivalent, with its 4f electrons held in the core, so their moment and levels are left out. Its PAW file is pslibrary's, regenerated with an added f projector that was set by agreement with VASP.", "Sm's empty 4f level may really lie below the conduction band, and narrow the gap."], "caution": "Some of these results are doubtful; see the notes after them.", "structure": {"cell": {"a": 14.25, "b": 15.582, "c": 3.973}, "sites": [["Sm", "2a", 0, 0, 0], ["Sm", "4g", 0.2099, 0.3816, 0], ["Sm", "4h", 0.0075, 0.3117, 0.5], ["Sm", "4h", 0.219, 0.1647, 0.5], ["V", "2c", 0, 0.5, 0], ["O", "4g", 0.0454, 0.3823, 0], ["O", "4h", 0.1725, 0.3122, 0.5], ["Se", "4g", 0.0689, 0.1725, 0], ["Se", "4g", 0.1565, 0.7354, 0], ["Se", "4h", 0.1189, 0.5321, 0.5], ["Se", "4h", 0.1454, 0.9717, 0.5]], "relaxed_in": "r²SCAN", "starting_structure": "a measured one from the Crystallography Open Database"}, "values": {"magnetic_order_without_4f_moments": "ferromagnetic", "kind_of_order_is_decided_in_this_method": false, "net_moment_without_4f_moments_μB_per_formula_unit": 2.0, "magnetisation_without_4f_moments_T": 0.053, "site_moments_without_4f_moments_μB": {"V": 1.48}, "list_of_orders": [{"order": "parallel spins", "energy_meV_per_magnetic_atom": 0}, {"order": "spins opposed in none of the V–V pairs at 3.97 Å and half at 10.56 Å", "energy_meV_per_magnetic_atom": 0.0}, {"order": "spins opposed in none of the V–V pairs at 3.97 Å and all at 10.56 Å", "energy_meV_per_magnetic_atom": 0.0}, {"order": "spins opposed in all of the V–V pairs at 3.97 Å and none at 10.56 Å", "energy_meV_per_magnetic_atom": 4.7}]}, "ground_state": {"method": "r²SCAN", "program": "our DFT code", "energy_above_hull_meV_per_atom": 0}, "notes_on_the_results": {"notes": ["By their coarse meshes of k-points, the list's energies can be several meV off.", "The magnetic order is undecided, since the lowest states are too close to rank with confidence. One of them has opposed spins and no net moment, and the values are for another.", "This is the lowest state found from eight collinear starts. The list's distances and energies, per V, are from rougher runs with fewer k-points, on the structure relaxed from parallel spins. The list leaves out further states, from +4.7 up.", "Without a U, the gap in r²SCAN of a compound with moments on an open d shell can be several times too narrow."]}}